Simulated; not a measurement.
{"formula": "MgSnAs2", "space_group": "I-42d", "property": "dielectric response", "method": {"name": "r²SCAN perturbation theory for the field, and r²SCAN+rVV10 finite displacements for the vibrations, at 0 K", "program": "dft", "known_error": "In our tests against measurements, in r²SCAN, electronic permittivities of main-group and closed-shell compounds were typically 4% too high (65 crystals), and static ones under 20 were 4% off (85, mostly measured at room temperature)."}, "notes": ["In our tests on crystals that have gaps under 1.5 eV and no Pb or Bi, the electronic permittivity was up to 40% off.", "The indices and the reflectance, at normal incidence, hold well below the gap and above the vibrations, and the polarisability is by Clausius and Mossotti's relation. A single permittivity is a mean over directions, and the single index and the reflectance follow from the mean electronic permittivity. The principal indices are listed lowest first, and the birefringence is their spread.", "Tensors have x along a and y in the plane of a and b, and a Born tensor is that of the atom at its site's listed position, with a row for each direction of the field.", "The listed frequencies are harmonic, at Γ and transverse, with each degenerate set given once. Stability away from Γ wasn't calculated.", "The static permittivity is for a cell that keeps its shape, so it leaves out any part from a piezoelectric strain.", "The values leave out spin–orbit coupling."], "caution": "The crystal's structure or ground state is in some doubt; see the notes after the results.", "values": {"static_permittivity": 12.0, "electronic_permittivity": 9.65, "ionic_permittivity": 2.35, "refractive_index": 3.11, "principal_refractive_indices": [3.065, 3.065, 3.188], "birefringence": 0.122, "reflectance_below_the_gap": 0.263, "electronic_polarisability_Å3_per_formula_unit": 19.4, "static_permittivity_tensor": [[11.7, 0, 0], [0, 11.7, 0], [0, 0, 12.6]], "electronic_permittivity_tensor": [[9.4, 0, 0], [0, 9.4, 0], [0, 0, 10.2]], "born_charges_e": [{"site": "Mg", "mean": 1.86, "tensor": [[2.0, 0.4, 0], [-0.4, 2.0, 0], [0, 0, 1.57]]}, {"site": "Sn", "mean": 2.48, "tensor": [[2.37, -0.69, 0], [0.69, 2.37, 0], [0, 0, 2.7]]}, {"site": "As", "mean": -2.17, "tensor": [[-2.09, 0, 0], [0, -2.28, -0.01], [0, -0.16, -2.14]]}], "infrared_active_frequencies_cm-1": [65, 88, 93, 203, 224, 227, 275, 288, 290], "permittivity_that_each_adds": [0.0, 0.19, 0.1, 0.05, 0.33, 0.29, 0.39, 0.67, 0.31], "other_optical_frequencies_cm-1": [94, 169, 181, 193, 209, 294], "highest_polar_longitudinal_frequency_cm-1": 309}, "structure": {"cell": {"a": 6.074, "c": 11.864}, "sites": [["Mg", "4a", 0, 0, 0], ["Sn", "4b", 0, 0, 0.5], ["As", "8d", 0.2498, 0.25, 0.125]], "relaxed_in": "r²SCAN+rVV10", "starting_structure": "a calculated one from the Materials Project"}, "ground_state": {"method": "r²SCAN+rVV10", "program": "dft", "energy_above_hull_meV_per_atom": 0, "magnetic_order": "none"}, "notes_on_the_results": {"notes": ["Of the 2.35 that the ions add to the mean permittivity, 0.67 comes from the vibration at 288 cm⁻¹ (kinetic energy 76% Mg and 24% As), 0.39 from that at 275 cm⁻¹ (76% Mg and 23% As) and 0.33 from that at 224 cm⁻¹ (63% As and 36% Sn). The lowest vibration that adds 0.1 or more is at 88 cm⁻¹ (53% As, 27% Sn and 20% Mg), and adds 0.19. The polar vibrations' mean frequency, weighted by what each adds and taken over inverse squares, is 187 cm⁻¹.", "The lowest optical vibration's kinetic energy is 51% As, 38% Sn and 12% Mg, and the highest one's 78% Mg and 21% As.", "The remaining notes are on the crystal's structure and ground state.", "At its size, the gap in r²SCAN+rVV10 is typically 20 to 40% too narrow, by our tests, and can be under half the real one."]}, "run_times": {"this_property": ["r²SCAN+rVV10 finite-difference Γ-point phonons with their ground state (8 atoms, 5×5×5 k-mesh): 2.8 min on 16 vCPUs (Intel Xeon).", "r²SCAN DFPT permittivity and Born charges with their ground state (8 atoms, 5×5×5 k-mesh, 10×10×10 k-mesh for the field's response in a reduced basis): 5.4 min on 16 vCPUs (AMD EPYC).", "Together these used 2.2 vCPU-hours."]}}